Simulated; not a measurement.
{"formula": "SrGaPuO5", "space_group": "C2/c", "property": "relaxed structure and formation energy", "method": {"name": "r²SCAN", "program": "dft", "known_error": "On compounds of Pa to Cm in our tests, with or without rVV10, it missed over 50 measured formation enthalpies by 0.07 to 0.08 eV per atom and 147 volumes by 2.2% on average."}, "notes": ["A learned potential took the relaxation's first steps, and DFT finished it. No distortion of lower symmetry was looked for, except any that an order of spins or orbitals brings, so the crystal may be unstable against one.", "The values with spin–orbit coupling rest on a further run, with no atom moved and the spins started along c. All the others leave it out. With Pa to Cm we haven't tested the coupling's effect on the formation energy against measurement, and it can differ much between functionals and between programs.", "The hull is built from a list of measured and predicted phases of these elements, in the same method. Most of those were relaxed by a learned potential and then loosely by DFT, which in a few left the potential's cell as it was.", "In our tests the cohesive energies of Th to Cm missed by up to 1 eV per atom.", "The density takes Pu's mass number as 244.", "A label such as O1 counts that element's sites, in the structure's order.", "Our list of phases has no other structure of this formula, so none was compared.", "A partly filled 5f shell has several states in r²SCAN, and a calculation can end in one that is up to 0.1 eV per atom above the lowest, with another gap and another ranking of the magnetic orders.", "The moments on plutonium are the spins alone, without the orbital moment, which opposes the spin and is usually as large or larger. The real moments on plutonium, and their order, may be quite different, or they may vanish.", "Plutonium has no stable isotope, so this crystal is radioactive.", "r²SCAN can choose the wrong magnetic order, or give one to a crystal that really has none."], "structure": {"cell": {"a": 7.071, "b": 9.588, "c": 7.748, "beta": 113.41}, "sites": [["Sr", "4e", 0, 0.3365, 0.25], ["Ga", "4e", 0, 0.6847, 0.25], ["Pu", "4a", 0, 0, 0], ["O", "4e", 0, 0.0813, 0.25], ["O", "8f", 0.1067, 0.2064, 0.6136], ["O", "8f", 0.1858, 0.4402, 0.9144]], "relaxed_in": "r²SCAN", "before_relaxation": {"source": "a calculated one from the Alexandria database", "space_group": "C2/c", "cell": {"a": 7.167, "b": 9.661, "c": 7.852, "beta": 113.97}, "sites": [["Sr", "4e", 0, 0.3328, 0.25], ["Ga", "4e", 0, 0.6847, 0.25], ["Pu", "4a", 0, 0, 0], ["O", "4e", 0, 0.0757, 0.25], ["O", "8f", 0.1029, 0.2081, 0.6096], ["O", "8f", 0.1881, 0.4431, 0.9091]]}}, "values": {"formation_energy_eV_per_atom": -2.825, "energy_above_hull_meV_per_atom": 60, "cohesive_energy_eV_per_atom": 5.58, "band_gap_eV": 1.11, "gap_is_direct": true, "least_direct_gap_eV": 1.11, "density_g_per_cm3": 6.63, "volume_Å3_per_atom": 15.06, "magnetic_order": "ferromagnetic", "kind_of_order_is_decided_in_this_method": true, "net_moment_μB_per_formula_unit": 3.0, "formation_energy_with_spin_orbit_eV_per_atom": -2.871, "band_gap_with_spin_orbit_eV": 1.05, "dimensions_of_bonding": 3, "is_polar": false, "nearest_neighbours_Å": {"Ga–O": 1.85, "Pu–O": 2.09, "Sr–O": 2.45}, "neighbours": {"Sr": "9 O (7 at 2.45 to 2.89 and 2 at 3.49 Å) and 1 Ga at 3.34 Å [2 more O at 3.98 Å]", "Ga": "4 O (2 at 1.85 and 2 at 1.86 Å) [GaO₄ tetrahedron, angles 100 to 115°]", "Pu": "6 O (2 at 2.09, 2 at 2.13 and 2 at 2.18 Å) [PuO₆ octahedron, angles 85 to 95°]", "O1": "2 Pu at 2.09 Å (136° apart) and 1 Sr at 2.45 Å", "O2": "1 Ga at 1.85 Å, 1 Pu at 2.18 Å and 2 Sr at 2.59 and 2.89 Å", "O3": "1 Ga at 1.86 Å, 1 Pu at 2.13 Å and 2 Sr at 2.57 and 3.49 Å"}, "shortest_distances_of_other_pairs_Å": {"Ga–Pu": 3.59, "Sr–Pu": 3.64, "Pu–Pu": 3.87}, "lowest_mixture_of_other_formulas": [{"formula": "Sr5Pu5O18", "space_group": "P-1", "share_of_atoms": 0.583, "formation_energy_eV_per_atom": -3.2, "structure_is_by_analogy": true}, {"formula": "SrGa12O19", "space_group": "P6_3mc", "share_of_atoms": 0.267, "formation_energy_eV_per_atom": -2.172, "structure_is_from": "the Materials Project"}, {"formula": "SrGa2O4", "space_group": "P2_1/c", "share_of_atoms": 0.087, "formation_energy_eV_per_atom": -2.46, "structure_is_from": "the Materials Project"}, {"formula": "PuO2", "space_group": "Fm-3m", "share_of_atoms": 0.062, "formation_energy_eV_per_atom": -3.581, "structure_is_from": "the Materials Project"}], "energy_above_that_mixture_meV_per_atom": 60}, "notes_on_the_results": {"notes": ["Through its 9 O, Sr shares edges with 4 Sr, 3 Ga and 4 Pu, and corners with 2 Ga and 2 Pu. Through its 4 O, Ga shares edges with 3 Sr, and corners with 2 Sr and 4 Pu. Through its 6 O, Pu shares edges with 4 Sr, and corners with 2 Sr, 4 Ga and 2 Pu (Pu–O–Pu 136°).", "The formation energy is relative to fcc Sr (ferromagnetic in r²SCAN, unlike the real metal; the moments lower that metal by about 8 meV per Sr atom), α-Ga, distorted δ-Pu (not its usual form, antiferromagnetic in r²SCAN, unlike the real metal) and O₂ molecules.", "The band gap is direct, at the zone-boundary point k = (0, 1, 0). Both edges of the gap belong to the majority spin. r²SCAN puts the filled 5f levels of plutonium too high and the empty ones too low, so the real gap may be much wider than r²SCAN's, as it was by 1.5 to 2 eV in our tests of three dioxides. Here k is in the reciprocal axes of the conventional cell."]}, "run_times": {"relaxation_and_ground_state": ["The learned potential PET-OMat, first guess at the structure, which DFT may not use (16 atoms): 11 s on 4 vCPUs (AMD EPYC).", "r²SCAN single point, 9 runs: from 14 s (16 atoms, 30 k-points, light settings) to 5.6 min (16 atoms, 45 k-points, spin-polarised) on 4 vCPUs (Intel Xeon), summing to 21 min.", "r²SCAN single point, 19 runs (spin-polarised): from 48 s (16 atoms, 30 k-points, light settings) to 9.7 min (32 atoms, 120 k-points) on 16 vCPUs (Intel Xeon), summing to 53 min.", "r²SCAN single point, 2 runs (64 atoms, spin-polarised): 22 min (60 k-points) and 27 min (50 k-points) on 32 vCPUs.", "r²SCAN relaxation (16 atoms, 45 k-points, spin-polarised, 8 steps): 1.9 min on 16 vCPUs (Intel Xeon).", "r²SCAN single point with band energies, 2 runs (16 atoms, 240 k-points, spin-polarised): 1.9 min (bands at 106 k-points) and 2.0 min (bands at 16 k-points) on 16 vCPUs (Intel Xeon).", "r²SCAN single point with band energies (16 atoms, 30 k-points, bands at 17 k-points, spin-polarised): 2.2 min on 4 vCPUs (Intel Xeon).", "r²SCAN+SOC single point with band energies (16 atoms, 30 k-points, bands at 17 k-points): 2.7 min on 16 vCPUs (Intel Xeon).", "Together these used 44 vCPU-hours."]}}